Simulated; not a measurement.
{"formula": "Ga2O3", "space_group": "C2/m", "property": "a dopant's or impurity's charge states, levels and formation energy", "of": {"defect": "interstitial Ni"}, "series": ["Guests between the atoms in Ga2O3 (C2/m)", "Ni between the atoms in different crystals"], "results": {"r²SCAN": {"method": {"name": "r²SCAN supercell at one k-point, searched from several starting structures in PBEsol, corrected for its size, and set against HSE06's band edges, with the energies of the states that are stable or nearly so from a larger supercell of 160 atoms", "program": "VASP 6.6.1 for the supercells and the alignment of the band edges, and our DFT code for the host's permittivities, gap in HSE06 and competing phases, with our own scripts for the search, the relaxations and the size correction", "known_error": "As it's run here, against 10 measured levels of interstitials (all in Si or Ge), this method was 0.08 eV off on average, or 7% of the gap (18% at worst), where guessing mid-gap is 27% off. Any that it didn't find in the gap (2) count as at its edge. That passed our mark. The tests of the method as it's run here weren't blind: the calculation, and our rules for which values count, were refined after results on those cases had been seen, though nothing was fitted to them. Formation energies were checked only for 8 interstitial 3d metals in Si, and were 0.43 eV (16%) from measured ones on average, and mostly too low.", "formation_energies": "They are VASP's, all lowered by 0.15 eV, which is our DFT code's difference from it on single points at a charge of +2, each with its own elements. That is because VASP's PAW files here are lighter. At a charge of 0 the shifted energy still lies about 0.12 eV below our DFT code's."}, "values": {"host_band_gap_in_HSE06_eV": 4.2, "stable_charges": [4, 3, 2, 1, 0], "further_charges_may_be_stable": true, "transition_levels": [{"charges": "+4/+3", "above_valence_band_eV": 0.78, "below_conduction_band_eV": 3.41}, {"charges": "+3/+2", "above_valence_band_eV": 0.84, "below_conduction_band_eV": 3.35}, {"charges": "+2/+1", "above_valence_band_eV": 2.49, "below_conduction_band_eV": 1.71}, {"charges": "+1/0", "above_valence_band_eV": 3.51, "below_conduction_band_eV": 0.68}], "formation_energy_with_fermi_level_at_valence_band_top_eV": {"+4": -4.29, "+3": -3.5, "+2": -2.65, "+1": -0.17, "0": 3.35}, "formation_energy_with_fermi_level_in_mid_gap_eV": 1.54, "growth_for_these_energies": {"favours_the_defect": "most", "chemical_potentials_from_elements_at_0_K_eV": {"Ni": 0.0}, "in_equilibrium_with": ["elemental Ni"]}, "unpaired_electrons": {"+4": 0, "+3": 3, "+2": 2, "+1": 1, "0": 0}, "capture_of_a_carrier": {"charge_before": 1, "captures": "hole", "zero_phonon_line_eV": 2.49, "relaxation_energy_eV": 1.57, "mean_phonon_energy_meV": null, "huang_rhys_factor": null, "classical_barrier_to_nonradiative_capture_eV": null, "emission_peak_if_radiative_eV": 0.92, "emission_width_at_300_K_eV": null}}, "bader_charges": {"method": "Bader's partition of r²SCAN's density in our DFT code, on VASP's structures and spins, in units of e. They are usually much smaller than formal charges.", "by_the_cell's_charge": {"+4": {"guest": 1.6, "nearest_neighbours": [{"element": "O", "count": 6, "mean_charge": -1.16, "in_the_perfect_crystal": -1.33}]}, "+3": {"guest": 1.47, "nearest_neighbours": [{"element": "O", "count": 6, "mean_charge": -1.24, "in_the_perfect_crystal": -1.33}]}, "+2": {"guest": 1.24, "nearest_neighbours": [{"element": "O", "count": 6, "mean_charge": -1.31, "in_the_perfect_crystal": -1.33}]}, "+1": {"guest": 0.65, "nearest_neighbours": [{"element": "O", "count": 3, "mean_charge": -1.29, "in_the_perfect_crystal": -1.33}]}, "0": {"guest": 0.2, "nearest_neighbours": [{"element": "O", "count": 2, "mean_charge": -1.28, "in_the_perfect_crystal": -1.33}]}}}, "second_code": {"method": "Our DFT code repeated the stable states in r²SCAN as single points on VASP's structures and spins, with its own PAW files and its own energies of the elements. It then searched each for a lower electronic state, with the spin free and the atoms held. The structures, the band edges, any change in a larger supercell and any hydrogen-like estimate are taken from the first calculation, so those aren't checked.", "levels_above_valence_band": {"(+4/+3)": {"VASP_eV": 0.78, "dft_eV": 0.83, "difference_as_percent_of_the_gap": 1.1}, "(+3/+2)": {"VASP_eV": 0.84, "dft_eV": 0.88, "difference_as_percent_of_the_gap": 0.9}, "(+2/+1)": {"VASP_eV": 2.49, "dft_eV": 2.56, "difference_as_percent_of_the_gap": 1.8}, "(+1/0)": {"VASP_eV": 3.51, "dft_eV": 3.56, "difference_as_percent_of_the_gap": 1.2}}, "formation_energy_from_the_elements_in_mid_gap": {"VASP_eV": 1.69, "dft_eV": 1.54, "difference_as_percent": -8.7}, "search_by_charge": {"+4": "It found no state more than 0.05 eV lower.", "+3": "It found no state more than 0.05 eV lower.", "+2": "It found no state more than 0.05 eV lower.", "+1": "It found no state more than 0.05 eV lower.", "0": "It found no state more than 0.05 eV lower."}}, "g0w0": {"method": "Our DFT code ran G₀W₀ from r²SCAN, without spin–orbit coupling, on the host's own cell, with a k-mesh of 5×3×5, and on the defect's closed shells, with the supercell's 80 sites and one k-point. A closed shell's quasiparticle gives the level with the atoms held, and our own code corrects that for the cell's size, taking its charge as a point. VASP's energy of the relaxation that follows is added where an electron leaves, and subtracted where one arrives. A level that takes several electrons at once is the mean of its steps. These levels weren't converged in the cell's size or checked against measurements, and a d or f level can depend strongly on the functional from which G₀W₀ starts.", "host's_gap_eV": 4.91, "levels": {"(+1/0)": {"r²SCAN's_level_as_percent_of_HSE06's_gap": 84, "G₀W₀'s_level_above_its_valence_band_eV": 4.26, "as_percent_of_its_gap": 87, "steps": [{"from_charge": 0, "to_charge": 1, "G₀W₀'s_level_with_the_atoms_held_eV": 3.17, "r²SCAN's_relaxation_energy_eV": 1.07, "change_in_a_larger_supercell_eV": 0.02}]}}}}, "HSE06": {"method": {"name": "HSE06 supercell at one k-point, with the atoms relaxed from where r²SCAN left them after a search in PBEsol, and also from where the other hybrid did, and corrected for its size, with r²SCAN's changes of energy in a larger supercell of 160 atoms", "program": "Our DFT code, after the semilocal runs in VASP 6.6.1, with our own scripts for the search, the relaxations and the size correction", "known_error": "As it's run here, against 9 measured levels of interstitials (all in Si or Ge), this method was 0.13 eV off on average, or 12% of the gap (28% at worst), where guessing mid-gap is 26% off. Any that it didn't find in the gap (2) count as at its edge. That missed our pass mark, since it lacked over a fifth of the levels. It gave no value for 1 more. The tests of the method as it's run here weren't blind: the calculation, and our rules for which values count, were refined after results on those cases had been seen, though nothing was fitted to them."}, "values": {"host_band_gap_eV": 4.21, "stable_charges": [4, 3, 2, 1, 0], "further_charges_may_be_stable": true, "transition_levels": [{"charges": "+4/+3", "above_valence_band_eV": 0.32, "below_conduction_band_eV": 3.89}, {"charges": "+3/+2", "above_valence_band_eV": 0.4, "below_conduction_band_eV": 3.8}, {"charges": "+2/+1", "above_valence_band_eV": 2.61, "below_conduction_band_eV": 1.6}, {"charges": "+1/0", "above_valence_band_eV": 3.94, "below_conduction_band_eV": 0.27}], "capture_of_a_carrier": {"charge_before": 1, "captures": "hole", "zero_phonon_line_eV": 2.61, "relaxation_energy_eV": 1.57, "mean_phonon_energy_meV": null, "huang_rhys_factor": null, "classical_barrier_to_nonradiative_capture_eV": null, "emission_peak_if_radiative_eV": 1.04, "emission_width_at_300_K_eV": null}}}, "DD-RSH-CAM": {"method": {"name": "DD-RSH-CAM supercell at one k-point, with the atoms relaxed from where r²SCAN left them after a search in PBEsol, and also from where the other hybrid did, and corrected for its size, with r²SCAN's changes of energy in a larger supercell of 160 atoms", "program": "Our DFT code, after the semilocal runs in VASP 6.6.1, with our own scripts for the search, the relaxations and the size correction", "known_error": "As it's run here, against 9 measured levels of interstitials (all in Si or Ge), this method was 0.23 eV off on average, or 20% of the gap (54% at worst), and mostly too high, where guessing mid-gap is 26% off. Any that it didn't find in the gap (2) count as at its edge. That missed our pass mark, since it lacked over a fifth of the levels. It gave no value for 1 more. The tests of the method as it's run here weren't blind: the calculation, and our rules for which values count, were refined after results on those cases had been seen, though nothing was fitted to them."}, "values": {"host_band_gap_eV": 5.72, "stable_charges": [4, 3, 2, 1, 0], "further_charges_may_be_stable": true, "transition_levels": [{"charges": "+4/+3", "above_valence_band_eV": 0.88, "below_conduction_band_eV": 4.84}, {"charges": "+3/+2", "above_valence_band_eV": 1.01}, {"charges": "+2/+1", "above_valence_band_eV": 4.86, "below_conduction_band_eV": 0.86}, {"charges": "+1/0", "above_valence_band_eV": null, "below_conduction_band_eV": null}]}}}, "formation_energy_from_the_elements_in_mid_gap": {"about": "The guest comes from its element at 0 K, and any atom that it replaces returns to its own, so no compound limits their chemical potentials. The Fermi level is in the middle of HSE06's gap, and each method has its own lowest charge there. The elements have r²SCAN's structures and magnetic orders in each method, but for weak moments and moves worth under 0.05 eV, and any change that r²SCAN found in a larger supercell is added in each. Unless it's noted otherwise, the r²SCAN and rev-vdW-DF2 values are VASP's, shifted by our DFT code's difference from it on single points in r²SCAN. The HSE06 value comes from the same code and supercells as its levels, with no dispersion forces. The rev-vdW-DF2 value comes from single points in VASP on r²SCAN's structures and spins, at each charge within 0.5 eV of the lowest in r²SCAN. HSE06's and rev-vdW-DF2's formation energies haven't been checked against measurements. The charge in mid-gap is +2 in r²SCAN, +2 in HSE06, +1 in rev-vdW-DF2. HSE06's value rests on elemental Ni, and a hybrid is poorly suited to a magnetic metal.", "r²SCAN": {"program": "VASP, shifted towards our DFT code", "charge": 2, "energy_eV": 1.54}, "HSE06": {"program": "our DFT code", "charge": 2, "energy_eV": 0.84, "by_charge_with_fermi_level_at_valence_band_top_eV": {"+4": -4.08, "+3": -3.76, "+2": -3.36, "+1": -0.75, "0": 3.18}}, "rev-vdW-DF2": {"program": "VASP, shifted towards our DFT code", "charge": 1, "energy_eV": 2.23}, "agreement": {"on_the_sign": "they agree", "spread_eV": 1.39, "spread_as_percent_of_the_mean_size": 90}}, "explaining_quantities": {"about": "These are for the first supercell, and the charges that came out stable, except those whose energy is only an estimate. Each functional relaxes from the last one's structure, and stops once it's predicted to gain under 8 meV more (16 in r²SCAN, after its first step), so distances may be a few hundredths of an Å off its own minimum, or still the last one's. One k-point can split bonds that should be equal, by as much as 6% for a soft centre in a narrow gap, and so a splitting of that size doesn't show a real distortion. A guest's move off its site may be false too. Orbitals are Kohn–Sham ones at the supercell's one k-point, which misses the band edges, and count from that functional's own valence-band top with no correction for the cell's charge, so they aren't transition levels. The nearest atoms needn't all be bonded.", "host_band_edges_on_r²SCAN's_structure_with_the_mean_potentials_aligned": {"r²SCAN": {"valence_band_top_eV": 0.0, "conduction_band_bottom_eV": 3.0}, "HSE06": {"valence_band_top_eV": -0.86, "conduction_band_bottom_eV": 3.34}}, "host_static_permittivity_in_r²SCAN_principal_values": [10.1, 10.5, 12.4], "r²SCAN": {"moments_and_shares": "within VASP's atomic spheres", "by_charge": {"+4": {"nearest_atoms_Å": {"O": [1.84, 1.84, 1.89, 1.89, 1.9, 1.9]}, "largest_move_of_a_host_atom_Å": 1.35, "the_cell's_moment_μB": 0, "highest_filled_orbital": {"eV": -0.04, "percent_on_the_guest": 0}, "lowest_empty_orbital": {"eV": 1.56, "percent_on_the_guest": 56}}, "+3": {"nearest_atoms_Å": {"O": [1.84, 1.85, 1.96, 2.09, 2.15, 2.2]}, "largest_move_of_a_host_atom_Å": 1.56, "the_cell's_moment_μB": 3, "moment_on_the_guest_μB": 1.86, "highest_filled_orbital": {"eV": -0.02, "percent_on_the_guest": 17}, "lowest_empty_orbital": {"eV": 0.77, "percent_on_the_guest": 53}}, "+2": {"nearest_atoms_Å": {"O": [1.9, 1.96, 1.98, 2.08, 2.11, 2.22], "Ga": [2.36]}, "largest_move_of_a_host_atom_Å": 1.43, "the_cell's_moment_μB": 2, "moment_on_the_guest_μB": 1.61, "highest_filled_orbital": {"eV": 0.4, "percent_on_the_guest": 44}, "lowest_empty_orbital": {"eV": 3.58, "percent_on_the_guest": 70}}, "+1": {"nearest_atoms_Å": {"O": [1.82, 1.85, 2.19], "Ga": [2.38]}, "largest_move_of_a_host_atom_Å": 0.33, "the_cell's_moment_μB": 1, "moment_on_the_guest_μB": 0.88, "highest_filled_orbital": {"eV": 1.56, "percent_on_the_guest": 86}, "lowest_empty_orbital": {"eV": 3.16, "percent_on_the_guest": 70}}, "0": {"nearest_atoms_Å": {"O": [1.8, 1.82], "Ga": [2.31, 2.32]}, "largest_move_of_a_host_atom_Å": 0.34, "the_cell's_moment_μB": 0, "highest_filled_orbital": {"eV": 2.49, "percent_on_the_guest": 88}, "lowest_empty_orbital": {"eV": 3.96, "percent_on_the_guest": 10}}}}, "HSE06": {"moments_and_shares": "Hirshfeld's and Voronoi's, in our DFT code", "by_charge": {"+4": {"nearest_atoms_Å": {"O": [1.82, 1.82, 1.87, 1.87, 1.88, 1.88]}, "largest_move_of_a_host_atom_Å": 1.36, "the_cell's_moment_μB": 0, "highest_filled_orbital": {"eV": 0.02, "percent_on_the_guest": 0}, "lowest_empty_orbital": {"eV": 3.09, "percent_on_the_guest": 50}}, "+3": {"nearest_atoms_Å": {"O": [1.82, 1.82, 1.95, 2.09, 2.15, 2.2]}, "largest_move_of_a_host_atom_Å": 1.59, "the_cell's_moment_μB": 3, "moment_on_the_guest_μB": 2.03, "highest_filled_orbital": {"eV": -0.06, "percent_on_the_guest": 1}, "lowest_empty_orbital": {"eV": 2.17, "percent_on_the_guest": 56}}, "+2": {"nearest_atoms_Å": {"O": [1.91, 1.97, 1.99, 2.07, 2.1, 2.22], "Ga": [2.36]}, "largest_move_of_a_host_atom_Å": 1.42, "the_cell's_moment_μB": 2, "moment_on_the_guest_μB": 1.67, "highest_filled_orbital": {"eV": 0.08, "percent_on_the_guest": 23}, "lowest_empty_orbital": {"eV": 4.96, "percent_on_the_guest": 1}}, "+1": {"nearest_atoms_Å": {"O": [1.83, 1.87, 2.14], "Ga": [2.4]}, "largest_move_of_a_host_atom_Å": 0.31, "the_cell's_moment_μB": 1, "moment_on_the_guest_μB": 0.92, "highest_filled_orbital": {"eV": 1.43, "percent_on_the_guest": 74}, "lowest_empty_orbital": {"eV": 4.91, "percent_on_the_guest": 11}}, "0": {"nearest_atoms_Å": {"O": [1.8, 1.81], "Ga": [2.32, 2.33]}, "largest_move_of_a_host_atom_Å": 0.31, "the_cell's_moment_μB": 0, "highest_filled_orbital": {"eV": 2.69, "percent_on_the_guest": 62}, "lowest_empty_orbital": {"eV": 5.21, "percent_on_the_guest": 6}}}}, "DD-RSH-CAM": {"moments_and_shares": "Hirshfeld's and Voronoi's, in our DFT code", "by_charge": {"+4": {"nearest_atoms_Å": {"O": [1.94, 1.95, 2.01, 2.02, 2.08, 2.08]}, "largest_move_of_a_host_atom_Å": 1.48, "the_cell's_moment_μB": 0, "moment_on_the_guest_μB": -1.78, "highest_filled_orbital": {"eV": 0.39, "percent_on_the_guest": 10}, "lowest_empty_orbital": {"eV": 4.33, "percent_on_the_guest": 2}}, "+3": {"nearest_atoms_Å": {"O": [1.83, 1.83, 1.91, 2.08, 2.13, 2.19]}, "largest_move_of_a_host_atom_Å": 1.63, "the_cell's_moment_μB": 3, "moment_on_the_guest_μB": 2.39, "highest_filled_orbital": {"eV": -0.07, "percent_on_the_guest": 0}, "lowest_empty_orbital": {"eV": 5.17, "percent_on_the_guest": 76}}, "+2": {"nearest_atoms_Å": {"O": [1.91, 1.97, 1.99, 2.07, 2.09, 2.24], "Ga": [2.36]}, "largest_move_of_a_host_atom_Å": 1.43, "the_cell's_moment_μB": 2, "moment_on_the_guest_μB": 1.79, "highest_filled_orbital": {"eV": -0.1, "percent_on_the_guest": 1}, "lowest_empty_orbital": {"eV": 6.51, "percent_on_the_guest": 1}}, "+1": {"nearest_atoms_Å": {"O": [1.84, 1.96, 1.99], "Ga": [2.43]}, "largest_move_of_a_host_atom_Å": 0.29, "the_cell's_moment_μB": 1, "moment_on_the_guest_μB": 1.02, "highest_filled_orbital": {"eV": 2.06, "percent_on_the_guest": 74}, "lowest_empty_orbital": {"eV": 6.52, "percent_on_the_guest": 3}}}}}, "structure": {"host": {"relaxed_in": "r²SCAN", "relaxed_by": "our DFT code", "cell": {"a": 12.256, "b": 3.04, "c": 5.809, "beta": 103.81}, "sites": [["Ga", "4i", 0.0905, 0, 0.2948], ["Ga", "4i", 0.3413, 0, 0.1856], ["O", "4i", 0.1642, 0, 0.6091], ["O", "4i", 0.1733, 0, 0.0635], ["O", "4i", 0.4963, 0, 0.7562]], "starting_structure": "a measured one from the Crystallography Open Database"}, "defect_in_r²SCAN": {"supercell_vectors_Å": [[7.517, 1.52, -5.638], [-6.128, 7.599, -0.002], [4.74, 7.599, 5.643]], "the_16_nearest_atoms_from_the_guest_by_charge_Å": {"+4": [["O", -1.82, 0.0, -0.25], ["O", 1.82, 0.0, 0.25], ["O", 0.27, 1.35, -1.29], ["O", -0.26, -1.34, 1.31], ["O", 0.27, -1.37, -1.29], ["O", -0.26, 1.36, 1.3], ["Ga", 1.93, 0.02, 2.09], ["Ga", -1.99, -0.01, -2.08], ["Ga", 2.23, 1.54, -1.12], ["Ga", -2.24, -1.54, 1.13], ["Ga", 2.22, -1.55, -1.14], ["Ga", -2.23, 1.55, 1.15], ["Ga", -0.68, 2.93, -1.61], ["Ga", 0.67, -2.94, 1.63], ["O", 2.63, -0.01, -2.21], ["O", -2.63, 0.01, 2.22]], "+3": [["O", 0.37, -1.5, -1.0], ["O", 0.36, 1.51, -1.0], ["O", -1.96, 0.02, 0.03], ["O", 1.98, 0.02, 0.67], ["O", -0.2, -1.34, 1.67], ["O", -0.2, 1.42, 1.67], ["Ga", 0.98, 0.05, 2.27], ["Ga", -2.18, 0.02, -1.8], ["Ga", 2.29, 1.59, -0.74], ["Ga", 2.31, -1.56, -0.76], ["Ga", -2.23, -1.49, 1.43], ["Ga", -2.22, 1.55, 1.44], ["O", 2.62, 0.02, -1.84], ["O", -1.05, 0.03, -3.13], ["Ga", -0.68, -3.01, -1.3], ["Ga", -0.67, 3.04, -1.28]], "+2": [["O", 1.9, -0.01, 0.04], ["O", -0.49, -1.45, 1.22], ["O", -0.51, 1.49, 1.21], ["O", 0.09, -1.39, -1.55], ["O", 0.05, 1.44, -1.54], ["O", -2.16, 0.01, -0.51], ["Ga", -1.11, 0.01, -2.08], ["Ga", -0.53, 0.02, 2.45], ["Ga", 2.01, 1.54, -1.21], ["Ga", 2.16, -1.46, -1.28], ["Ga", -2.44, -1.59, 0.83], ["Ga", -2.45, 1.62, 0.84], ["O", -2.52, 0.01, 2.05], ["Ga", 0.62, -2.95, 1.5], ["Ga", 0.55, 3.0, 1.51], ["O", 1.02, 0.03, 3.37]], "+1": [["O", 1.63, -0.52, -0.63], ["O", -1.39, 1.06, 0.58], ["O", -1.03, -1.84, 0.56], ["Ga", 1.93, -0.48, 1.31], ["Ga", -1.7, 1.05, -1.33], ["Ga", -1.59, -0.48, 1.91], ["O", 0.46, -0.47, 2.5], ["O", -0.23, 1.05, -2.51], ["Ga", 1.76, 1.07, -1.89], ["Ga", -1.58, -1.98, -1.22], ["O", 1.28, 2.48, -0.63], ["O", -2.63, -0.5, -1.53], ["O", -0.21, -1.98, -2.48], ["Ga", 1.72, -2.04, -1.84], ["Ga", 1.78, 2.56, 1.14], ["O", 2.83, 1.08, 1.47]], "0": [["O", -1.49, 0.83, 0.58], ["O", 1.5, -0.79, -0.67], ["Ga", -1.71, 0.77, -1.35], ["Ga", 1.8, -0.75, 1.25], ["Ga", -1.58, -0.8, 1.81], ["Ga", 1.63, 0.81, -1.9], ["O", 0.38, -0.77, 2.51], ["O", -1.21, -2.31, 0.6], ["O", 1.26, 2.32, -0.71], ["O", -0.3, 0.79, -2.61], ["Ga", 1.67, 2.26, 1.08], ["Ga", -1.63, -2.24, -1.19], ["O", -2.68, -0.77, -1.56], ["O", 2.75, 0.8, 1.45], ["Ga", -1.57, 2.34, 1.77], ["O", 0.35, 2.28, 2.41]]}}}, "notes": {"on all the methods": ["Charges from +4 to 0 were calculated, in a supercell of 80 atoms whose images lie 9.5 Å apart. There, at one mean-value k-point, away from Γ, VASP relaxed 117 defect structures with PBEsol, and then, with r²SCAN, the best at each charge that the defect held. A relaxation stops, often at its first step in the second functional, once it is predicted to gain under 4 meV more in the first or 8 meV in the second (16 after its first step), and that gain is counted. One that runs out of steps may have up to 50 meV left. The size correction (after Kumagai and Oba) uses a static permittivity of 10.1 to 12.5 by axis. Of the structures in PBEsol, 60 began from random places, at charges of +4, +3, +2, +1 and 0, and two of these came to no usable end. Where PBEsol left other forms near the best there, the lowest few were relaxed in r²SCAN too. Last, seven in PBEsol began from the best structure of a nearby charge. That stage, with its finds carried to nearby charges, lowered the first supercell's own state by 0.26 eV at +2. Since the first supercell's size can decide between close structures, two more of them, at a charge of +1, were relaxed in r²SCAN in a larger one too. No clearly lower state came of that.", "Only its likeliest places and some random ones were calculated, so a lower one may have been missed.", "A guest that takes a host atom's site, and leaves that atom between the others, can count as this defect too, but the search often misses such forms. The values aren't compared with those of the two as separate defects, which may cost less.", "Only the nearest neighbours are listed, so longer bonds may be left out.", "Every value leaves out spin–orbit coupling, which in r²SCAN hardly changes the host's gap.", "The host was relaxed with its symmetry kept. On a coarser k-mesh that both codes took, VASP's gap with the supercell's PAW files differs from our DFT code's in HSE06 by −0.022 eV (−0.5%), and in DD-RSH-CAM by −0.020 eV (−0.4%).", "DD-RSH-CAM's share of exact exchange comes from the electronic permittivity in r²SCAN, and wasn't made self-consistent. Fitted to the screening in the random-phase approximation on r²SCAN's bands, its inverse range is 1.48 Å⁻¹.", "The search can still miss a lower structure. In 91 settled defects of a random sample, twelve further random starting structures at each charge that they held lowered the least energy at some Fermi level by over 0.1 eV in 11, in r²SCAN's first supercell. The median of those falls was 0.4 eV (17% of the gap), and the largest 1.9 eV. Counting unstable charges too, 27 of 424 states fell by over 0.1 eV. This record's values include no such further random structures.", "At a charge of +2, the stage with random starts replaced the search's earlier state, for a gain of under 0.5 eV. That earlier state didn't go on to any larger supercell or hybrid, where it could be the lower. ", "To scale any error here, 0.1 eV is 2.4% of this crystal's gap in HSE06. The tests and other runs of ours that the methods' notes cite mostly used earlier builds of the programs."], "on r²SCAN": ["Aligned by the mean electrostatic potential, HSE06's valence-band top lies 0.86 eV below r²SCAN's, and its conduction-band bottom 0.34 eV above r²SCAN's, whose gap is 3.00 eV with the supercell's settings. Unless it is said below, a deep level stays put while those edges move, so its depth changes by that edge's shift.", "With r²SCAN, VASP also relaxed the states that are stable or nearly so in a larger supercell, of 160 atoms whose images lie 12.2 Å apart, and corrected them likewise. That changed their energies by +0.26 eV at +4, +0.12 eV at +3, −0.16 eV at +2, −0.03 eV at +1 and −0.01 eV at 0. The results include those changes, while the structures and the relaxation that follows a capture are the first cell's. Any other charge takes the change of the nearest one that was repeated. Counting from the valence-band top, the first cell alone gave (+4/+3) at 0.92 eV; (+3/+2) at 1.13 eV; (+2/+1) at 2.36 eV; (+1/0) at 3.49 eV. A still larger cell might move (+4/+3), (+3/+2), (+2/+1) and the formation energy by up to as much again, either way.", "At a charge of +2, with two unpaired electrons and 81% of the atoms' spin on one Ni, it has 6 O at 1.90 to 2.22 Å, and one Ga atom has moved 1.4 Å away from it. At a charge of +1, with one unpaired electron and 87% of the atoms' spin on one Ni, it has 3 O at 1.82 to 2.19 Å. At a charge of +3, with three unpaired electrons and 64% of the atoms' spin on one Ni, it has 6 O at 1.84 to 2.20 Å, and one Ga atom has moved 1.6 Å away from it. At a charge of +4, it has 6 O at 1.84 to 1.90 Å, and 2 Ga atoms have moved 1.3 Å away from it. At a charge of 0, it has 2 O at 1.81 Å.", "At a charge of +1 the defect can capture a hole from the valence-band top, which frees 2.49 eV. The atoms then rearrange, by 30.1 amu^½ Å in mass-weighted distance, and give 1.57 eV to phonons, so the emission peaks at 0.92 eV. Of that relaxation, 0.40 eV is the correction for the cell's size, mostly for the ions' polarisation beyond it. The motion and its forces are only those within the cell. An atom moves by 1.5 Å or more, even to the nearest copy of the final structure. Any error in HSE06's gap passes into these energies. So this capture's relaxation probably includes a step from one well to another, which one pair of parabolas doesn't describe, and no phonon energy, Huang–Rhys factor, barrier or width is given. With the atoms held, the captured hole's level lies near its band as the supercell's own run has that, which needn't be at the edge from which these energies count. So it may be mixed with that band's states, which would weaken the forces, and the phonons' energy, the Huang–Rhys factor and any emission's width aren't settled. This isn't the light of a transition within Ni's own d or f shells, which wasn't calculated. The hole is taken from its band's edge, though by this method it first traps itself in this crystal, by 0.68 eV, which would lower the zero-phonon line by as much. In our tests of an earlier version of this method in GaN, emission peaks were 0.15 to 0.9 eV too low, or 4 to 26% of its gap.", "Where Ni has a partly filled d or f shell, its levels are less sure, since r²SCAN misplaces such a shell. No run was made at a negative charge, since the search stops where PBEsol shows no level of the defect's own for more electrons, so such a state isn't ruled out.", "With the Fermi level less than 1.33 eV above the valence-band top its energy is below zero, so it would form until it had pushed the Fermi level back.", "The size correction reaches 3.0 eV in the first supercell, so the energy at a charge of +4 and +3 is less sure. The level (+4/+3) lies inside r²SCAN's own valence band, and would leave the gap if it moved with that edge to HSE06's. The level (+3/+2) lies inside r²SCAN's own valence band, and would leave the gap if it moved with that edge to HSE06's. By this method, the last hole at a charge of +4 is bound hardly more deeply, if at all, than one that traps itself in the perfect crystal, which gains 0.68 eV with its self-interaction avoided. So it may belong or pass to the host, and that charge may not be stable. The charge +3 is stable by only 0.03 eV, which is within this method's error, so it may not be stable at all. HSE06 often makes so wide a gap too narrow, by a few tenths of an eV or, in the widest, by over 2 eV, so levels may lie further from one edge or both than is given, and one just inside the true gap may be missed. The edges' error also passes into the formation energies of charged states, and of those with a shallow or localised carrier.", "The chemical potentials rest on energies at 0 K in r²SCAN, by our DFT code, of the elements, the host and any competing phases, each relaxed within its symmetry and searched for lower magnetic states in small cells. Those phases were picked from lists of known and predicted crystals by earlier calculations and learned potentials' estimates, so one may have been missed. Unmeasured cells that seem to be only the host with a little of the guest weren't counted.", "No charge more positive than +4 was calculated, though it may reach one, so a level may be missing, and the formation energy too high."], "on HSE06": ["Our DFT code then relaxed the perfect cell and ten of the defect's structures in HSE06, on the same lattice. The perfect cell's atoms moved by up to 0.02 Å, which gained 0.03 eV, and the defect's structures were given the same moves beforehand. The valence-band top and the gap of 4.21 eV are HSE06's by our DFT code for the crystal's own cell, whose atoms were relaxed likewise, but on a k-mesh and with its symmetry kept. That widened the gap by 0.01 eV.", "At each structure's end our DFT code searched for a lower electronic state, with the net spin free. The atoms were held in that search, so it can miss a state that is lower only once they have moved. For the states that count it found none more than 0.03 eV lower.", "At a charge of +4 the defect was also relaxed from the structure and spin that it has in DD-RSH-CAM, which gave no clearly lower state that it holds tightly. At a charge of +1 the defect was also relaxed from the structure and spin that it has in DD-RSH-CAM, which gave no clearly lower state that it holds tightly. At a charge of 0 the defect was also relaxed from the structure and spin that it has in DD-RSH-CAM, which gave no clearly lower state that it holds tightly.", "With r²SCAN, VASP also relaxed the states that are stable or nearly so in a larger supercell, of 160 atoms whose images lie 12.2 Å apart, and corrected them likewise. That changed their energies by +0.26 eV at +4, +0.12 eV at +3, −0.16 eV at +2, −0.03 eV at +1 and −0.01 eV at 0. HSE06 wasn't run in that cell, and its energies at those charges are given the same changes. A still larger cell might move a level by up to as much again, either way. Any other charge takes the change of the nearest one that was repeated.", "As the Fermi level rises through the gap, the defect's charge goes from +4 to +3, then +2, then +1, then 0. (+4/+3) lies 0.32 eV above the valence-band top and 3.89 eV below the conduction-band bottom. (+3/+2) lies 0.40 eV above the valence-band top and 3.80 eV below the conduction-band bottom. (+2/+1) lies 2.61 eV above the valence-band top and 1.60 eV below the conduction-band bottom. (+1/0) lies 3.94 eV above the valence-band top and 0.27 eV below the conduction-band bottom. No negative state was found to be stable in the gap.", "Counting from the valence-band top, the study from r²SCAN's energies, in HSE06's gap of 4.20 eV on r²SCAN's structure, has (+4/+3) at 0.78 eV; (+3/+2) at 0.85 eV; (+2/+1) at 2.49 eV; (+1/0) at 3.51 eV.", "At a charge of +2, with two unpaired electrons and 83% of the atoms' spin on one Ni, it has 6 O at 1.91 to 2.22 Å, and one Ga atom has moved 1.4 Å away from it. At a charge of +3, with three unpaired electrons and 68% of the atoms' spin on one Ni, it has 6 O at 1.82 to 2.20 Å, and one Ga atom has moved 1.6 Å away from it. At a charge of +1, with one unpaired electron and 90% of the atoms' spin on one Ni, it has 3 O at 1.83 to 2.14 Å. At a charge of +4, it has 6 O at 1.82 to 1.88 Å, and 2 Ga atoms have moved 1.3 to 1.4 Å away from it. At a charge of 0, it has 2 O at 1.80 Å.", "The defect's own relaxation in HSE06 gained 0.08 eV at +4, 0.05 eV at +3, 0.05 eV at +2, 0.08 eV at +1 and 0.04 eV at 0.", "At a charge of +1 the defect can capture a hole from the valence-band top, which frees 2.61 eV. The atoms then rearrange, by 29.9 amu^½ Å in mass-weighted distance, and give 1.57 eV to phonons, so the emission peaks at 1.04 eV. Of that relaxation, 0.40 eV is the correction for the cell's size, mostly for the ions' polarisation beyond it. The motion and its forces are only those within the cell. An atom moves by 1.5 Å or more, even to the nearest copy of the final structure. Any error in HSE06's gap passes into these energies. So this capture's relaxation probably includes a step from one well to another, which one pair of parabolas doesn't describe, and no phonon energy, Huang–Rhys factor, barrier or width is given. This isn't the light of a transition within Ni's own d or f shells, which wasn't calculated. This hybrid's light, as it's calculated here, wasn't checked against measurement.", "Where Ni has a partly filled d or f shell, its levels are less sure, since its starting structures and spins come from semilocal functionals, and a hybrid too can misplace such a shell. No run was made at a negative charge, since the search stops where PBEsol shows no level of the defect's own for more electrons, so such a state isn't ruled out.", "The charge +3 is stable by only 0.04 eV, which is within this method's error, so it may not be stable at all. In the study in r²SCAN, the last hole at a charge of +4 is bound hardly more deeply, if at all, than one that traps itself in the perfect crystal, which gains 0.68 eV with its self-interaction avoided. So it may belong or pass to the host, and that charge may not be stable. HSE06 often makes so wide a gap too narrow, by a few tenths of an eV or, in the widest, by over 2 eV, so levels may lie further from one edge or both than is given, and one just inside the true gap may be missed."], "on DD-RSH-CAM": ["Our DFT code then relaxed the perfect cell and ten of the defect's structures in DD-RSH-CAM, on the same lattice. The perfect cell's atoms moved by up to 0.06 Å, which gained 0.18 eV, and the defect's structures were given the same moves beforehand. The valence-band top and the gap of 5.72 eV are DD-RSH-CAM's by our DFT code for the crystal's own cell, whose atoms were relaxed likewise, but on a k-mesh and with its symmetry kept. That widened the gap by 0.04 eV. DD-RSH-CAM's share of exact exchange falls from 100% at short range to 26% at long range, which is the inverse of the crystal's electronic permittivity, and is half way between at 0.3 Å.", "At each structure's end our DFT code searched for a lower electronic state, with the net spin free. The atoms were held in that search, so it can miss a state that is lower only once they have moved. At a charge of +4 the state that counts is that search's, with opposed moments and no net spin, and lies 1.32 eV below the state with no net spin from which the search began, which is part of its gain on relaxing. At a charge of 0 the state that counts is that search's, with opposed moments and no net spin, and lies 0.14 eV below the state with no net spin from which the search began, which is part of its gain on relaxing.", "At a charge of +4 the defect was also relaxed from the structure and spin that it has in HSE06, which gave the state that counts, whose gain on relaxing is from there. At a charge of +1 the defect was also relaxed from the structure and spin that it has in HSE06, which gave no clearly lower state that it holds tightly. At a charge of 0 the defect was also relaxed from the structure and spin that it has in HSE06, which gave no clearly lower state that it holds tightly.", "With r²SCAN, VASP also relaxed the states that are stable or nearly so in a larger supercell, of 160 atoms whose images lie 12.2 Å apart, and corrected them likewise. That changed their energies by +0.26 eV at +4, +0.12 eV at +3, −0.16 eV at +2, −0.03 eV at +1 and −0.01 eV at 0. DD-RSH-CAM wasn't run in that cell, and its energies at those charges are given the same changes. A still larger cell might move a level by up to as much again, either way. Any other charge takes the change of the nearest one that was repeated.", "It isn't known whether the defect can turn negative.", "Counting from the valence-band top, the study from r²SCAN's energies, in HSE06's gap of 4.2 eV, has (+4/+3) at 0.78 eV; (+3/+2) at 0.85 eV; (+2/+1) at 2.49 eV; (+1/0) at 3.51 eV. That puts (+4/+3) 3.41 eV, (+3/+2) 3.35 eV, (+2/+1) 1.70 eV and (+1/0) 0.68 eV below HSE06's conduction-band bottom.", "At a charge of +2, with two unpaired electrons and 89% of the atoms' spin on one Ni, it has 6 O at 1.91 to 2.24 Å, and one Ga atom has moved 1.4 Å away from it. At a charge of +3, with three unpaired electrons and 79% of the atoms' spin on one Ni, it has 6 O at 1.83 to 2.19 Å, and one Ga atom has moved 1.6 Å away from it. At a charge of +1, with one unpaired electron and 89% of the atoms' spin on one Ni, it has 3 O at 1.84 to 1.99 Å. At a charge of +4, it has 6 O at 1.94 to 2.08 Å, and 2 Ga atoms have moved 1.5 Å away from it.", "At a charge of 0 it can rearrange, but the best such structure that was found misses being stable by 0.16 eV where it comes nearest: it has 2 O at 1.83 Å.", "The defect's own relaxation in DD-RSH-CAM gained 1.45 eV at +4, 0.26 eV at +3, 0.11 eV at +2, 0.19 eV at +1 and 0.35 eV at 0.", "Its luminescence isn't settled, since its relaxation energy depends too much on the supercell. The atoms then move, by 18.6 amu^½ Å in mass-weighted distance. Any error in DD-RSH-CAM's gap passes into these energies.", "Where Ni has a partly filled d or f shell, its levels are less sure, since its starting structures and spins come from semilocal functionals, and a hybrid too can misplace such a shell.", "These further numbers aren't settled. By DD-RSH-CAM's own states, at +4, +3, +2, +1 and 0, (+1/0) lies 0.13 eV inside the conduction band.", "The charge +3 is stable by only 0.07 eV, which is within this method's error, so it may not be stable at all. In the study in r²SCAN, the last hole at a charge of +4 is bound hardly more deeply, if at all, than one that traps itself in the perfect crystal, which gains 0.68 eV with its self-interaction avoided. So it may belong or pass to the host, and that charge may not be stable. In our tests on oxides of Zn, Cd or main-group metals, DD-RSH-CAM's gap was usually wider than the measured one, in nine of them by 0.7 eV on average. So this gap may be too wide, and levels may lie nearer one edge or both than is given.", "The search can miss holes that are trapped on separate anions, and the hybrid was given a further start for them only where its notes say so, on one choice of atoms. So a state with several holes may lie lower than any here, by some tenths of an eV or more, which would move or add levels on the valence band's side.", "No charge more positive than +4 was calculated, though it may reach one, so a level may be missing, and the formation energy too high."]}, "run_times": ["HSE06 single point, with a search for lower states, in our DFT code (80 atoms): 228 s on 8 vCPUs (AMD EPYC).", "HSE06 relaxation, with a search for lower states, in our DFT code, 2 runs (80 to 81 atoms): 163 to 741 s each on 8 vCPUs (AMD EPYC, Intel Xeon).", "HSE06 band edges of the host in our DFT code (10 atoms): 18 s on 16 vCPUs (AMD EPYC).", "HSE06 relaxation of the host's own cell in our DFT code (10 atoms): 97 s on 8 vCPUs (Intel Xeon).", "HSE06 band edges of the host in our DFT code (10 atoms): 29 s on 8 vCPUs (AMD EPYC).", "HSE06 relaxation, with a search for lower states, in our DFT code, 5 runs (81 atoms): 22 to 45 s each on one H200.", "HSE06 relaxation, with a search for lower states, in our DFT code, 5 runs (81 atoms): 27 to 49 s each on one H100.", "DD-RSH-CAM single point, with a search for lower states, in our DFT code (80 atoms): 378 s on 8 vCPUs (AMD EPYC).", "DD-RSH-CAM relaxation, with a search for lower states, in our DFT code (80 atoms): 300 s on 8 vCPUs (AMD EPYC).", "DD-RSH-CAM band edges of the host in our DFT code (10 atoms): 24 s on 16 vCPUs (AMD EPYC).", "DD-RSH-CAM relaxation of the host's own cell in our DFT code (10 atoms): 240 s on 8 vCPUs (Intel Xeon).", "DD-RSH-CAM band edges of the host in our DFT code (10 atoms): 210 s on 8 vCPUs (Intel Xeon).", "DD-RSH-CAM relaxation, with a search for lower states, in our DFT code, 10 runs (80 to 81 atoms): 24 to 153 s each on one H200.", "DD-RSH-CAM relaxation, with a search for lower states, in our DFT code, 2 runs (81 atoms): 56 to 144 s each on one H100.", "HSE06 single point, with a search for lower states, in our DFT code (81 atoms): 21 s on one H200.", "DD-RSH-CAM single point, with a search for lower states, in our DFT code (81 atoms): 36 s on one H200.", "HSE06 single point of a reference in our DFT code (1 atoms): 104 s on 8 vCPUs (AMD EPYC).", "r²SCAN single point, with a search for lower states, in our DFT code, 6 runs (80 to 81 atoms): 55 to 115 s each on 8 vCPUs (AMD EPYC).", "r²SCAN single point of a reference in our DFT code (1 atoms): 5 s on 8 vCPUs (AMD EPYC).", "G₀W₀ of the host in our DFT code (10 atoms): 16 s on 16 vCPUs (AMD EPYC).", "G₀W₀ of a doped supercell in our DFT code (81 atoms): 79 s on 16 vCPUs (AMD EPYC)."]}